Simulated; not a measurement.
{"series": "Responses to fields and strains: ZrO2 with 2 X on cation sites and 2 Cl on anion sites, in a cell of 32 formula units, stress-free", "what_changes": "the element X", "about": "These values are gathered from the members' own records, and the series may have further members that aren't given here. A pair of members is compared in the methods that have both. The methods disagree on it if two put it in opposite orders, each by more than any stated margin, and it's otherwise too close to tell if one is within that margin. Signs are counted likewise. A percentage is null where the mean size is within the margin. Agreement between methods doesn't show that they're right.", "quantities": [{"quantity": "the polar phase's mean static permittivity", "methods_and_checks": ["DFT, for one domain at 0 K, from structures that the learned potential PET-MAD proposed. Each functional has its own relaxations. Against measurements, the static permittivity of stress-free cells in r²SCAN+rVV10 had errors of −31 to +145% (8 values) in HfO2 and its alloys and −11 to +27% (6 values) in ZrO2 and its alloys."], "members": [{"member": "Al", "r²SCAN+rVV10": 26.2, "r²SCAN": 27.2, "PBEsol": 27.6, "LDA": 25.6, "HSE06": 26.3}, {"member": "Sc", "r²SCAN+rVV10": 25.7, "r²SCAN": 26.8, "PBEsol": 27.0, "LDA": 24.9, "HSE06": 26.0}, {"member": "Y", "r²SCAN+rVV10": 25.9, "r²SCAN": 27.0, "PBEsol": 27.2, "LDA": 25.1, "HSE06": 26.0}, {"member": "La", "r²SCAN+rVV10": 26.4, "r²SCAN": 27.4, "PBEsol": 27.7, "LDA": 25.7, "HSE06": 26.4}], "agreement": {"margin": 0.3, "all methods": {"on_each_member's_sign": {"agree": 4, "disagree": 0}, "on_each_pair's_order": {"agree": 2, "disagree": 0, "too_close_to_tell": 4}}, "r²SCAN against r²SCAN+rVV10": {"on_each_member's_sign": {"agree": 4, "disagree": 0}, "on_each_pair's_order": {"agree": 3, "disagree": 0, "too_close_to_tell": 3}, "mean_difference": 1.05, "mean_absolute_difference_as_percent_of_the_mean_size": 4.0, "mean_absolute_difference_in_changes_between_members_as_percent_of_their_mean_size": 16.7}, "PBEsol against r²SCAN+rVV10": {"on_each_member's_sign": {"agree": 4, "disagree": 0}, "on_each_pair's_order": {"agree": 3, "disagree": 0, "too_close_to_tell": 3}, "mean_difference": 1.33, "mean_absolute_difference_as_percent_of_the_mean_size": 5.1, "mean_absolute_difference_in_changes_between_members_as_percent_of_their_mean_size": 12.5}, "LDA against r²SCAN+rVV10": {"on_each_member's_sign": {"agree": 4, "disagree": 0}, "on_each_pair's_order": {"agree": 3, "disagree": 0, "too_close_to_tell": 3}, "mean_difference": -0.725, "mean_absolute_difference_as_percent_of_the_mean_size": 2.8, "mean_absolute_difference_in_changes_between_members_as_percent_of_their_mean_size": 29.2}, "HSE06 against r²SCAN+rVV10": {"on_each_member's_sign": {"agree": 4, "disagree": 0}, "on_each_pair's_order": {"agree": 2, "disagree": 0, "too_close_to_tell": 4}, "mean_difference": 0.125, "mean_absolute_difference_as_percent_of_the_mean_size": 0.5, "mean_absolute_difference_in_changes_between_members_as_percent_of_their_mean_size": 37.5}}}, {"quantity": "the polar phase's e33, in C/m²", "methods_and_checks": ["DFT, for one domain at 0 K, from structures that the learned potential PET-MAD proposed. Each functional has its own relaxations. Signs are for an axis along the polarisation, as counted from the fluorite structure. This quantity wasn't checked against measurements in HfO2 or ZrO2."], "members": [{"member": "Al", "r²SCAN+rVV10": -1.99, "r²SCAN": -1.86, "PBEsol": -1.94, "LDA": -2.08, "HSE06": -1.87}, {"member": "Sc", "r²SCAN+rVV10": -1.84, "r²SCAN": -1.78, "PBEsol": -1.74, "LDA": -1.89, "HSE06": -1.88}, {"member": "Y", "r²SCAN+rVV10": -1.96, "r²SCAN": -1.86, "PBEsol": -1.87, "LDA": -2.06, "HSE06": -1.86}, {"member": "La", "r²SCAN+rVV10": -1.88, "r²SCAN": -1.75, "PBEsol": -1.8, "LDA": -2.05, "HSE06": -1.74}], "agreement": {"margin": 0.015, "all methods": {"on_each_member's_sign": {"agree": 4, "disagree": 0}, "on_each_pair's_order": {"agree": 1, "disagree": 2, "too_close_to_tell": 3}}, "r²SCAN against r²SCAN+rVV10": {"on_each_member's_sign": {"agree": 4, "disagree": 0}, "on_each_pair's_order": {"agree": 4, "disagree": 1, "too_close_to_tell": 1}, "mean_difference": 0.105, "mean_absolute_difference_as_percent_of_the_mean_size": 5.5, "mean_absolute_difference_in_changes_between_members_as_percent_of_their_mean_size": 45.3}, "PBEsol against r²SCAN+rVV10": {"on_each_member's_sign": {"agree": 4, "disagree": 0}, "on_each_pair's_order": {"agree": 6, "disagree": 0}, "mean_difference": 0.08, "mean_absolute_difference_as_percent_of_the_mean_size": 4.2, "mean_absolute_difference_in_changes_between_members_as_percent_of_their_mean_size": 30.2}, "LDA against r²SCAN+rVV10": {"on_each_member's_sign": {"agree": 4, "disagree": 0}, "on_each_pair's_order": {"agree": 5, "disagree": 0, "too_close_to_tell": 1}, "mean_difference": -0.102, "mean_absolute_difference_as_percent_of_the_mean_size": 5.3, "mean_absolute_difference_in_changes_between_members_as_percent_of_their_mean_size": 69.8}, "HSE06 against r²SCAN+rVV10": {"on_each_member's_sign": {"agree": 4, "disagree": 0}, "on_each_pair's_order": {"agree": 2, "disagree": 2, "too_close_to_tell": 2}, "mean_difference": 0.08, "mean_absolute_difference_as_percent_of_the_mean_size": 5.2, "mean_absolute_difference_in_changes_between_members_as_percent_of_their_mean_size": 105.7}}}, {"quantity": "the polar phase's d33 with its plane clamped, in pm/V", "methods_and_checks": ["DFT, for one domain at 0 K, from structures that the learned potential PET-MAD proposed. Each functional has its own relaxations. Signs are for an axis along the polarisation, as counted from the fluorite structure. This quantity wasn't checked against measurements in HfO2 or ZrO2."], "members": [{"member": "Al", "note": "Its own record lists a doubt. The polar phase's softest strain has a modulus of 59 GPa in r²SCAN+rVV10, 47 GPa in r²SCAN, 56 GPa in PBEsol, 70 GPa in LDA and 40 GPa in HSE06, so the constants d that involve it are uncertain.", "r²SCAN+rVV10": -5.57, "r²SCAN": -5.26, "PBEsol": -5.62, "LDA": -5.78, "HSE06": -5.22}, {"member": "Sc", "r²SCAN+rVV10": -5.35, "r²SCAN": -5.16, "PBEsol": -5.23, "LDA": -5.51, "HSE06": -5.27}, {"member": "Y", "r²SCAN+rVV10": -5.86, "r²SCAN": -5.49, "PBEsol": -5.77, "LDA": -6.22, "HSE06": -5.29}, {"member": "La", "r²SCAN+rVV10": -5.86, "r²SCAN": -5.37, "PBEsol": -5.75, "LDA": -6.44, "HSE06": -5.11}], "agreement": {"margin": 0.05, "all methods": {"on_each_member's_sign": {"agree": 4, "disagree": 0}, "on_each_pair's_order": {"agree": 1, "disagree": 3, "too_close_to_tell": 2}}, "r²SCAN against r²SCAN+rVV10": {"on_each_member's_sign": {"agree": 4, "disagree": 0}, "on_each_pair's_order": {"agree": 5, "disagree": 0, "too_close_to_tell": 1}, "mean_difference": 0.34, "mean_absolute_difference_as_percent_of_the_mean_size": 6.0, "mean_absolute_difference_in_changes_between_members_as_percent_of_their_mean_size": 52.7}, "PBEsol against r²SCAN+rVV10": {"on_each_member's_sign": {"agree": 4, "disagree": 0}, "on_each_pair's_order": {"agree": 5, "disagree": 0, "too_close_to_tell": 1}, "mean_difference": 0.0675, "mean_absolute_difference_as_percent_of_the_mean_size": 1.6, "mean_absolute_difference_in_changes_between_members_as_percent_of_their_mean_size": 29.1}, "LDA against r²SCAN+rVV10": {"on_each_member's_sign": {"agree": 4, "disagree": 0}, "on_each_pair's_order": {"agree": 5, "disagree": 0, "too_close_to_tell": 1}, "mean_difference": -0.327, "mean_absolute_difference_as_percent_of_the_mean_size": 5.8, "mean_absolute_difference_in_changes_between_members_as_percent_of_their_mean_size": 77.5}, "HSE06 against r²SCAN+rVV10": {"on_each_member's_sign": {"agree": 4, "disagree": 0}, "on_each_pair's_order": {"agree": 1, "disagree": 2, "too_close_to_tell": 3}, "mean_difference": 0.438, "mean_absolute_difference_as_percent_of_the_mean_size": 7.7, "mean_absolute_difference_in_changes_between_members_as_percent_of_their_mean_size": 122.5}}}, {"quantity": "the tetragonal phase's mean static permittivity", "methods_and_checks": ["DFT, for one domain at 0 K, from structures that the learned potential PET-MAD proposed. Each functional has its own relaxations. Against measurements, the static permittivity of stress-free cells in r²SCAN+rVV10 had errors of −31 to +145% (8 values) in HfO2 and its alloys and −11 to +27% (6 values) in ZrO2 and its alloys."], "members": [{"member": "Al", "note": "In HSE06 the tetragonal cell has distorted with the cell's own period, and only 53% of the Hf and Zr that could have eight bonds keep them. That can halve its permittivity. The other methods are in a less distorted form.", "r²SCAN+rVV10": 49.2, "r²SCAN": 60.3, "PBEsol": 54.2, "LDA": 39.5, "HSE06": 37.8}, {"member": "Sc", "note": "In every method the tetragonal cell has distorted with the cell's own period, and only 30 to 70% of the Hf and Zr that could have eight bonds keep them. That can halve its permittivity. The tetragonal phase's ions don't respond linearly to fields of ±1 MV/cm in r²SCAN+rVV10, so its linear values may hold only for much smaller ones.", "r²SCAN+rVV10": 61.9, "r²SCAN": 41.6, "PBEsol": 58.2, "LDA": 44.3, "HSE06": 33.2}, {"member": "Y", "note": "In r²SCAN+rVV10, r²SCAN, PBEsol and HSE06 the tetragonal cell has distorted with the cell's own period, and only 33 to 73% of the Hf and Zr that could have eight bonds keep them. That can halve its permittivity. The tetragonal phase's ions don't respond linearly to fields of ±1 MV/cm in r²SCAN+rVV10, so its linear values may hold only for much smaller ones.", "r²SCAN+rVV10": 61.6, "r²SCAN": 43.5, "PBEsol": 59.9, "LDA": 48.9, "HSE06": 39.6}, {"member": "La", "note": "In every method the tetragonal cell has distorted with the cell's own period, and only 30 to 40% of the Hf and Zr that could have eight bonds keep them. That can halve its permittivity.", "r²SCAN+rVV10": 32.4, "r²SCAN": 34.1, "PBEsol": 34.1, "LDA": 31.7, "HSE06": 33.2}], "agreement": {"margin": 0.4, "all methods": {"on_each_member's_sign": {"agree": 4, "disagree": 0}, "on_each_pair's_order": {"agree": 2, "disagree": 2, "too_close_to_tell": 2}}, "r²SCAN against r²SCAN+rVV10": {"on_each_member's_sign": {"agree": 4, "disagree": 0}, "on_each_pair's_order": {"agree": 3, "disagree": 2, "too_close_to_tell": 1}, "mean_difference": -6.4, "mean_absolute_difference_as_percent_of_the_mean_size": 25.0, "mean_absolute_difference_in_changes_between_members_as_percent_of_their_mean_size": 113.0}, "PBEsol against r²SCAN+rVV10": {"on_each_member's_sign": {"agree": 4, "disagree": 0}, "on_each_pair's_order": {"agree": 5, "disagree": 0, "too_close_to_tell": 1}, "mean_difference": 0.325, "mean_absolute_difference_as_percent_of_the_mean_size": 5.9, "mean_absolute_difference_in_changes_between_members_as_percent_of_their_mean_size": 29.2}, "LDA against r²SCAN+rVV10": {"on_each_member's_sign": {"agree": 4, "disagree": 0}, "on_each_pair's_order": {"agree": 5, "disagree": 0, "too_close_to_tell": 1}, "mean_difference": -10.2, "mean_absolute_difference_as_percent_of_the_mean_size": 19.8, "mean_absolute_difference_in_changes_between_members_as_percent_of_their_mean_size": 53.2}, "HSE06 against r²SCAN+rVV10": {"on_each_member's_sign": {"agree": 4, "disagree": 0}, "on_each_pair's_order": {"agree": 3, "disagree": 1, "too_close_to_tell": 2}, "mean_difference": -15.3, "mean_absolute_difference_as_percent_of_the_mean_size": 30.7, "mean_absolute_difference_in_changes_between_members_as_percent_of_their_mean_size": 98.2}}}, {"quantity": "the monoclinic phase's mean static permittivity", "methods_and_checks": ["DFT, for one domain at 0 K, from structures that the learned potential PET-MAD proposed. Each functional has its own relaxations. Against measurements, the static permittivity of stress-free cells in r²SCAN+rVV10 had errors of −31 to +145% (8 values) in HfO2 and its alloys and −11 to +27% (6 values) in ZrO2 and its alloys."], "members": [{"member": "Al", "r²SCAN+rVV10": 19.4, "r²SCAN": 19.8, "PBEsol": 20.5, "LDA": 19.3, "HSE06": 19.2}, {"member": "Sc", "r²SCAN+rVV10": 20.3, "r²SCAN": 20.8, "PBEsol": 21.3, "LDA": 19.9, "HSE06": 19.9}, {"member": "Y", "r²SCAN+rVV10": 20.2, "r²SCAN": 20.7, "PBEsol": 21.1, "LDA": 19.8, "HSE06": 19.9}, {"member": "La", "r²SCAN+rVV10": 21.1, "r²SCAN": 21.7, "PBEsol": 22.0, "LDA": 20.5, "HSE06": 20.8}], "agreement": {"margin": 0.2, "all methods": {"on_each_member's_sign": {"agree": 4, "disagree": 0}, "on_each_pair's_order": {"agree": 5, "disagree": 0, "too_close_to_tell": 1}}, "r²SCAN against r²SCAN+rVV10": {"on_each_member's_sign": {"agree": 4, "disagree": 0}, "on_each_pair's_order": {"agree": 5, "disagree": 0, "too_close_to_tell": 1}, "mean_difference": 0.5, "mean_absolute_difference_as_percent_of_the_mean_size": 2.5, "mean_absolute_difference_in_changes_between_members_as_percent_of_their_mean_size": 11.5}, "PBEsol against r²SCAN+rVV10": {"on_each_member's_sign": {"agree": 4, "disagree": 0}, "on_each_pair's_order": {"agree": 5, "disagree": 0, "too_close_to_tell": 1}, "mean_difference": 0.975, "mean_absolute_difference_as_percent_of_the_mean_size": 4.8, "mean_absolute_difference_in_changes_between_members_as_percent_of_their_mean_size": 13.5}, "LDA against r²SCAN+rVV10": {"on_each_member's_sign": {"agree": 4, "disagree": 0}, "on_each_pair's_order": {"agree": 5, "disagree": 0, "too_close_to_tell": 1}, "mean_difference": -0.375, "mean_absolute_difference_as_percent_of_the_mean_size": 1.9, "mean_absolute_difference_in_changes_between_members_as_percent_of_their_mean_size": 28.8}, "HSE06 against r²SCAN+rVV10": {"on_each_member's_sign": {"agree": 4, "disagree": 0}, "on_each_pair's_order": {"agree": 5, "disagree": 0, "too_close_to_tell": 1}, "mean_difference": -0.3, "mean_absolute_difference_as_percent_of_the_mean_size": 1.5, "mean_absolute_difference_in_changes_between_members_as_percent_of_their_mean_size": 11.5}}}]}